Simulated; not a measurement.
{"what": "Modifying a surface, as before an etch: added HF, on fluorinated anatase TiO₂(001), with 4.7 terminal F per nm²", "coverage": "6 HF molecules in the cell, which is 4.7 per nm², or 2/3 for each (1×1) cell of the unreconstructed face", "series": "The coverage changes, through 1, 2, 4, 6 and 8 in the cell.", "method": "Plane-wave PAW DFT in our DFT code, with a smooth cutoff centred on 570 eV, a Γ-centred 2×2 mesh, a dipole correction, and Gaussian smearing of 0.02 eV, extrapolated to zero. Slabs and gases were relaxed in r²SCAN+rVV10. RPBE, rev-vdW-DF2 and HSE06 are single points on the r²SCAN+rVV10 structures and lattice, and of those only rev-vdW-DF2 has dispersion. The cell keeps the untreated lattice, so a modified layer can be strained. Energies have no zero-point, thermal or spin–orbit terms, and none is a barrier. Each slab's energy had a search for lower electronic states, spin-polarised ones included (a lighter one in HSE06). Each gas is the lowest of a few shapes, in each functional's own lowest spin, which needn't be the measured ground state.", "starting_surface": "Ti₃₆F₁₂O₆₆, over 128.3 Å². The slab was cut from the bulk crystal, with 4 trilayers, of which the lowest 2 are held. In every third row of its Ti–O–Ti bridges each O was exchanged for two F, at places that were sought with the learned potential PET-MAD and ranked in r²SCAN+rVV10. Its back has the same ending, which is held too. The spacing of the opened rows is this cell's, and the slab leaves out the real clean face's reconstruction.", "search": "Basin hopping with short anneals, on the learned potentials PET-MAD-XS and PET-MAD-S (1.6), which have no spin, tried 15,908 structures, with the added atoms on the surface, in its bonds and beneath it. From the lowest, 400 more were tried on another learned potential. The surface's own atoms could move, but none was added or lost. A structure didn't count if a molecule had come off (but for a hydride that hydrogen bonds hold), if two like added atoms had bonded, if one lay among the held atoms, or if it stood over 6 Å above the starting top. DFT calculated 20 of them and relaxed 15, with PET-MAD-S choosing the optimiser's steps. The lowest in this cell needn't be the real surface's form, nor one that it can reach.", "known_errors": "This surface's values haven't been checked against measurements. On elemental metals, r²SCAN+rVV10 overbound 14 measured adatoms by a mean 12% of their bonds (0.41 eV), and RPBE erred by 5%. Against nine measured enthalpies of reactions among main-group gases, the bare electronic energies were off by a mean 2% (0.16 eV) in r²SCAN+rVV10, 8% in RPBE, 5% in rev-vdW-DF2 and 2% in HSE06. Against four of tungsten's fluorides, which also lack spin–orbit coupling, r²SCAN+rVV10 overbound by a mean 7% (0.9 eV). Removal energies haven't been checked against measurements, and aren't etch rates. They can jump by several eV between coverages, with how well the hole heals. Of about 1,600 whose remaining atoms another calculation also reached, a fifth were over 10% lower with the rest in its lowest known form. RPBE's removal energies can be far below the others'. In one test each on Si, TiN and HfO₂, relaxing the slabs in RPBE at its own volume raised them by 1, 5 and 19% (up to 0.65 eV), which closed under a fifth of that difference. A second search, twice as hard and from another seed, ended over 0.05 eV a cell above or below the first in 3 of 78 plain overlayers, and in 33 of 76 rebuilt layers. Those 33 differed by a median 3% of the mean reaction energy (0.04 eV), and four by over 10%. On the same structures and one k-point, VASP differed from our DFT code by a mean 0.7% in both 173 reaction energies (0.01 eV) and 100 removal energies (0.03 eV). Lower structures can still have been missed. A rebuilt layer's shift of levels depends on the structure that its search ended in, which all the methods share. In 76 such layers a second search moved it by a mean 22% (0.24 eV) in r²SCAN+rVV10, and by up to 2 eV, with a change of sign. It moved 78 plain overlayers' shifts by a mean 4%, and seven of those by 0.05 to 0.5 eV.", "lowest_structure_in_r²SCAN+rVV10": "Back bonds broken in the cell: 4. Added atoms that lie beneath a neighbour, other than H on N, O or a halogen: 0. Still whole: 0 of the 6 HF. Formed, and still on the surface: 2 H₃O⁺.", "reaction_energies_eV (negative is downhill)": [{"reaction": "HF(g) → HF(surface, split or whole)", "mean_from_the_starting_surface": {"r²SCAN+rVV10": -1.3, "RPBE": -0.6, "rev-vdW-DF2": -1.09, "HSE06": -1.0}, "methods_on_its_sign": "they agree", "mean_from_4_to_6_in_the_cell": {"r²SCAN+rVV10": -1.19, "RPBE": -0.64, "rev-vdW-DF2": -1.06, "HSE06": -0.98}}], "taking_off_an_atom": {"about": "The energy to take one atom of the surface into the gas, alone or with ligands from within 5 Å. PET-MAD-S ranked up to 12 unlike atoms that have enough within that reach, mostly with only their own and the nearest others, and DFT relaxed what the easiest of those left behind. That had no further search, so each value is an upper bound on its reaction's energy in this cell. A lone atom was taken from a modified site. Bonds and moves are net changes, since a like atom can drop into the hole. Only these products were tried.", "from_this_surface": [{"leaves_as": "TiF₄(g)", "its_unpaired_electrons_in_r²SCAN+rVV10": 0, "energy_eV": {"r²SCAN+rVV10": 2.65, "RPBE": 0.33, "rev-vdW-DF2": 1.97, "HSE06": 1.71}, "methods_on_the_sign": "they agree", "bonds_cut": {"Ti–F": 3, "Ti–O": 3}, "net_bonds_gained_by_the_rest": {"Ti–O": 1}, "its_ligands": "It had 3 of its 4 ligands, and took 1 from other atoms.", "atoms_tried": 9, "largest_move_of_the_rest_Å": 3.15}, {"leaves_as": "H₂O(g)", "its_unpaired_electrons_in_r²SCAN+rVV10": 0, "energy_eV": {"r²SCAN+rVV10": 1.27, "RPBE": 0.63, "rev-vdW-DF2": 1.16, "HSE06": 1.08}, "methods_on_the_sign": "they agree", "bonds_cut": {"O–H": 1}, "net_bonds_gained_by_the_rest": {"O–H": 1}, "its_ligands": "It had 2 of its 2 ligands already.", "atoms_tried": 7, "largest_move_of_the_rest_Å": 2.63}]}, "the_modified_layer": {"about": "All in r²SCAN+rVV10, as means over each group. For the surface's own atoms, two numbers are the values before and after the modification. Bonds are judged by distance. A back bond joins two of the starting surface's atoms, other than H and terminal groups, and counts as broken once it's 25% longer or another atom has gone into it. ICOHP (more negative for a stronger covalent bond, and not a bond energy) and the bond order ICOBI come from our DFT code's own, still provisional projection, and compare only between bonds of the same elements. Bader's charges are left out where their basins are in doubt. Löwdin's depend on the projection, and show only trends.", "added_atoms": [{"atoms": "4 F, bonded to 2 Ti", "height_over_those_Å": 0.0, "Bader_charge_e": -0.72, "Löwdin_charge_e": -0.47, "F–Ti": {"length_Å": 1.951, "range_Å": [1.86, 2.05], "ICOHP_eV": -3.49, "ICOBI": 0.4}}, {"atoms": "2 F, bonded to 1 Ti", "height_over_those_Å": 1.82, "Bader_charge_e": -0.7, "Löwdin_charge_e": -0.47, "F–Ti": {"length_Å": 1.866, "ICOHP_eV": -4.66, "ICOBI": 0.62}}, {"atoms": "6 H, bonded to 1 O", "height_over_those_Å": -0.35, "Bader_charge_e": 0.69, "Löwdin_charge_e": 0.44, "H–O": {"length_Å": 1.008, "ICOHP_eV": -8.51, "ICOBI": 0.65}}], "lowest_and_highest_added_atom_over_the_starting_top_Å": [-1.62, 0.96], "mean_distance_to_the_nearest_like_added_atom_Å": {"F": 2.92, "H": 1.62}, "the_surface's_atoms": [{"atoms": "2 lifted O, bonded to 3 H of the added atoms", "rise_Å": 2.07, "Bader_charge_e": [-1.08, -1.23], "change_of_Löwdin_charge_e": 0.1, "back_bonds_an_atom": {"before": 2.0, "kept": 0.0, "broken": 2.0}}, {"atoms": "2 Ti, bonded to 1 F of the added atoms", "rise_Å": -0.01, "Bader_charge_e": [2.35, 2.41], "change_of_Löwdin_charge_e": 0.02, "back_bonds_an_atom": {"before": 4.0, "kept": 4.0}, "kept_back_bonds": {"to": "O", "length_Å": [1.929, 1.934], "ICOHP_eV": [-4.5, -4.45], "ICOBI": [0.687, 0.665]}}, {"atoms": "4 Ti, bonded to 2 F of the added atoms", "rise_Å": 0.01, "Bader_charge_e": [2.34, 2.43], "change_of_Löwdin_charge_e": 0.06, "back_bonds_an_atom": {"before": 4.5, "kept": 3.5, "broken": 1.0}, "kept_back_bonds": {"to": "O", "length_Å": [1.928, 1.923], "ICOHP_eV": [-4.36, -4.5], "ICOBI": [0.641, 0.676]}}], "broken_back_bonds_in_the_cell": 4, "held_by_hydrogen_bonds_alone": {"H₃O⁺": 2}}, "levels_eV": {"about": "The edges are the highest filled and lowest empty levels on the mesh, from the vacuum over the top face. The whole slab's are often states of its untreated back, so the upper half's take only levels with a third or more of their weight above about the starting slab's middle, and can jump by 1 eV or more as a level crosses that share. They are a thin slab's, which may be surface states, and aren't the bulk's ionisation energy or electron affinity.", "edges": {"r²SCAN+rVV10": {"before": {"whole_slab": [-8.92, -6.04], "upper_half": [-8.92, -6.04]}, "after": {"whole_slab": [-8.09, -5.39], "upper_half": [-8.09, -5.39]}}, "HSE06": {"before": {"whole_slab": [-9.75, -5.72], "upper_half": [-9.75, -5.72]}, "after": {"whole_slab": [-8.89, -5.05], "upper_half": [-8.89, -5.05]}}}, "rise_of_the_vacuum_level_over_the_held_atoms'_potential": {"r²SCAN+rVV10": -0.67, "RPBE": -0.63, "rev-vdW-DF2": -0.63, "HSE06": -0.7}}, "other_structures": {"others_that_r²SCAN+rVV10_relaxed_to_within_0.01_to_0.2_eV_a_cell": 5, "some_with_other_sites_or_bonds (which needn't be the next lowest)": [{"r²SCAN+rVV10_energy_above_this_one_eV_a_cell": 0.17, "added_atoms": "6 H bonded to 1 O; 3 F bonded to 1 Ti; 2 F bonded to 2 Ti; 1 F bonded to 3 Ti, with at least one of those over 0.6 Å above it. Broken bonds of the surface's own: 6. New ones: 1."}, {"r²SCAN+rVV10_energy_above_this_one_eV_a_cell": 1.68, "added_atoms": "4 H bonded to 1 O; 3 F bonded to 2 Ti; 2 F bonded to 1 Ti; 2 H bonded to 1 F; 1 F bonded to 1 H and 1 Ti. Broken bonds of the surface's own: 0."}]}, "structure": {"about": "Relaxed in r²SCAN+rVV10, in Cartesian Å, and without its 57 deepest atoms.", "cell": [[11.325, 0.0, 0.0], [0.0, 11.325, 0.0], [0.0, 0.0, 30.0]], "added": ["H 6.59 2.90 13.08", "H 2.72 6.58 13.03", "H 5.01 3.24 13.02", "H 6.16 4.46 13.02", "H 2.66 8.20 12.97", "H 1.27 7.29 12.88", "F 7.51 2.02 12.48", "F 3.95 2.22 12.44", "F 3.71 7.50 10.68", "F 7.60 7.48 10.63", "F 7.53 3.74 10.62", "F 3.78 3.76 10.50"], "others": ["O 5.88 3.58 13.39", "O 2.16 7.36 13.31", "F 7.53 9.23 12.48", "F 3.50 9.22 12.47", "F 3.69 5.54 12.39", "F 7.19 5.54 12.39", "F 0.08 6.22 12.15", "F 0.10 8.80 12.15", "O 0.01 3.57 11.17", "O 11.31 0.14 11.16", "O 3.82 11.31 10.88", "O 7.54 11.29 10.78", "Ti 7.55 9.50 10.73", "Ti 3.80 1.74 10.66", "Ti 11.31 9.77 10.65", "Ti 11.32 5.24 10.64", "Ti 3.78 9.54 10.64", "Ti 7.55 1.71 10.62", "Ti 7.57 5.62 10.59", "Ti 3.77 5.63 10.52", "Ti 0.01 1.85 10.46", "O 9.43 5.58 10.27", "O 9.45 9.39 10.26", "O 5.66 9.33 10.26", "O 1.86 9.44 10.23", "O 5.67 1.91 10.22", "O 1.92 1.87 10.21", "O 1.86 5.60 10.21", "O 9.42 1.89 10.20", "O 5.64 5.64 10.19", "O 11.31 9.47 8.69", "O 11.30 5.51 8.67", "O 3.76 9.40 8.66", "O 7.55 9.37 8.63", "O 7.55 5.63 8.62", "O 3.79 1.81 8.62", "O 0.01 1.86 8.61", "O 7.54 1.84 8.60", "O 3.75 5.67 8.58", "Ti 9.41 9.38 8.27", "Ti 5.69 9.38 8.27", "Ti 1.88 9.38 8.27", "Ti 5.66 1.87 8.24", "Ti 1.97 1.86 8.23", "Ti 9.37 1.86 8.22", "Ti 1.85 5.63 8.22", "Ti 9.43 5.62 8.22", "Ti 5.66 5.63 8.20", "O 5.67 11.28 7.87", "O 9.43 11.29 7.86", "O 1.88 11.29 7.86", "O 9.49 7.49 7.83", "O 1.81 7.50 7.83", "O 5.65 3.75 7.81", "O 1.91 3.74 7.81", "O 5.67 7.50 7.81", "O 9.41 3.74 7.81"]}, "run_times": ["r²SCAN+rVV10 relaxation of the starting surface in our DFT code, with other functionals' single points (114 atoms): 867 s on 16 vCPUs (AMD EPYC).", "r²SCAN+rVV10 relaxations of a gas in our DFT code, with other functionals' single points, 3 runs (2 to 5 atoms): 167 to 1,851 s each on 8 vCPUs (AMD EPYC).", "relaxations with the treatment undone, on the learned potential PET-MAD-S (1.6): 83 s on 16 vCPUs (Intel Xeon).", "HSE06 single points in our DFT code, from r²SCAN+rVV10's states (114 atoms): 2,371 s on 32 vCPUs (Intel Xeon).", "basin hopping on the learned potentials PET-MAD-XS and PET-MAD-S (1.6), 2 runs (126 atoms): 3,793 to 4,103 s each on 16 vCPUs (AMD EPYC).", "random changes to structures, with no calculation, 2 runs: 9 to 12 s each on 4 vCPUs (Intel Xeon).", "relaxations with a learned potential, and not DFT, 2 runs (126 atoms): 50 to 60 s each on one shared H100.", "r²SCAN+rVV10 relaxations of a coverage's candidates in our DFT code, with other functionals' single points (126 atoms): 3,641 s on 16 vCPUs (AMD EPYC).", "r²SCAN+rVV10 relaxations of the surfaces that products leave behind, in our DFT code, with other functionals' single points (121 atoms): 3,857 s on 16 vCPUs (Intel Xeon).", "HSE06 single points in our DFT code, from r²SCAN+rVV10's states (126 atoms): 156 s on one H100."]}